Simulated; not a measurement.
{"formula": "Rh2ZnB2", "space_group": "I4/mmm", "property": "relaxed structure and formation energy", "method": {"name": "r²SCAN", "program": "dft", "known_error": "On alloys and other crystals with few anions or none in our tests, it missed measured formation enthalpies by 0.05 eV per atom and volumes by 1.5% on average. Its competing phases and elements may have used any of our builds. Put on one zero, their energies agreed within 0.13 meV per atom in nine of ten, but about one magnetic run in fifty ended in another state."}, "notes": ["A learned potential took the relaxation's first steps, and DFT finished it. No distortion of lower symmetry was looked for, except any that an order of spins or orbitals brings, so the crystal may be unstable against one.", "The hull is built from a list of measured and predicted phases of these elements, in the same method. Most of those were relaxed by a learned potential and then loosely by DFT, which in a few left the potential's cell as it was.", "In our tests the cohesive energies of 22 transition metals missed by 0.4 eV per atom on average, and a compound carries its elements' errors in proportion.", "The states at the Fermi level are averaged over about 0.1 eV.", "The formation energy is relative to fcc Rh, hcp Zn and α-rhombohedral B.", "Our list of phases has no other structure of this formula, so none was compared."], "values": {"formation_energy_eV_per_atom": -0.361, "energy_above_hull_meV_per_atom": 36, "cohesive_energy_eV_per_atom": 5.31, "band_gap_eV": 0.0, "states_at_fermi_level_per_eV_per_atom": 0.23, "unenhanced_sommerfeld_coefficient_mJ_per_K2_per_mol_of_atoms": 0.55, "density_g_per_cm3": 8.95, "volume_Å3_per_atom": 10.86, "magnetic_order": "none", "dimensions_of_bonding": 3, "is_polar": false, "nearest_neighbours_Å": {"B–B": 2.07, "Rh–B": 2.13, "Rh–Zn": 2.62}, "neighbours": {"Rh": "4 B at 2.13 Å, 4 Zn at 2.62 Å and 4 Rh at 2.93 Å", "Zn": "8 Rh at 2.62 Å and 4 Zn at 2.93 Å [distorted cuboctahedron]", "B": "4 B at 2.07 Å and 4 Rh at 2.13 Å"}, "lowest_mixture_of_other_formulas": [{"formula": "Rh2Zn2B", "space_group": "Cmcm", "share_of_atoms": 0.5, "formation_energy_eV_per_atom": -0.447, "structure_is_by_analogy": true}, {"formula": "RhB", "space_group": "P6_3/mmc", "share_of_atoms": 0.4, "formation_energy_eV_per_atom": -0.435, "structure_is_from": "the Materials Project"}, {"formula": "B", "share_of_atoms": 0.1}], "energy_above_that_mixture_meV_per_atom": 36}, "structure": {"cell": {"a": 2.931, "c": 12.64}, "sites": [["Rh", "4e", 0, 0, 0.3728], ["Zn", "2a", 0, 0, 0], ["B", "4d", 0, 0.5, 0.25]], "relaxed_in": "r²SCAN", "before_relaxation": {"source": "a calculated one from the Open Quantum Materials Database", "space_group": "I4/mmm", "cell": {"a": 2.961, "c": 12.693}, "sites": [["Rh", "4e", 0, 0, 0.3726], ["Zn", "2a", 0, 0, 0], ["B", "4d", 0, 0.5, 0.25]]}}, "notes_on_the_results": {"notes": ["The relaxed crystal is itself among the listed phases, one built by analogy with a form of Ir₂ZnB₂.", "No lower state came from starting with parallel spins.", "It has no gap, as the valence and conduction bands overlap, by at least 0.43 eV."]}, "run_times": {"relaxation_and_ground_state": ["The learned potential PET-MAD, first guess at the structure, which DFT may not use (5 atoms): 9 s on 4 vCPUs (Intel Xeon).", "r²SCAN single point, 5 runs (5 atoms): from 5 s (243 k-points, spin-polarised) to 7 s (576 k-points, spin-polarised, light settings) on 4 vCPUs (AMD EPYC), summing to 29 s.", "r²SCAN relaxation, 2 runs (5 atoms): 9 s (675 k-points, 5 steps) and 10 s (1,600 k-points, 4 steps) on 4 vCPUs (AMD EPYC).", "r²SCAN single point with band energies, 3 runs (5 atoms, 800 k-points): from 6 s (bands at 33 k-points) to 12 s (bands at 346 k-points) on 4 vCPUs (AMD EPYC), summing to 24 s.", "r²SCAN single point with band energies (5 atoms, 800 k-points, bands at 1,185 k-points): 10 s on 16 vCPUs (AMD EPYC).", "Together these used 8.1 vCPU-minutes."]}}